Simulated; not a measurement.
{"property": "capture of carriers at a defect's level", "host": "Hf₀.₅Zr₀.₅O₂ in hafnia's polar orthorhombic form, with Hf and Zr in alternate (001) planes", "formula": "HfZrO4", "space_group": "Pc", "defect": "N on a site of O next to Y on a site of Zr", "symbol": "N_O–Y_Zr", "level": "(+3/+2)", "lies_on": "site 1 of O's 4 kinds (1 Hf and 2 Zr at a mean 2.11 Å in the crystal)", "series": ["Capture at the levels of N_O–Y_Zr in Hf₀.₅Zr₀.₅O₂ in hafnia's polar orthorhombic form, with Hf and Zr in alternate (001) planes", "Capture at the (+3/+2) level of N_O in Hf₀.₅Zr₀.₅O₂ in hafnia's polar orthorhombic form, with Hf and Zr in alternate (001) planes, alone and with a neighbouring defect", "Capture at the (+3/+2) level of Y_Zr in Hf₀.₅Zr₀.₅O₂ in hafnia's polar orthorhombic form, with Hf and Zr in alternate (001) planes, alone and with a neighbouring defect"], "method": "Every value is calculated by DFT, and not measured, in our plane-wave PAW DFT code. Each is under its method's name: the screened hybrid HSE06; DD-r²SCAN, which is r²SCAN with a share of 1/ε∞ = 0.205 of unscreened exact exchange; the middle-range hybrid HISS; or plain r²SCAN, whose gap is too narrow. The cell has 144 sites, on r²SCAN's lattice, with one mean-value k-point and smooth cutoffs centred on 510 eV (HSE06 and HISS) and 540 eV (DD-r²SCAN and r²SCAN). Each charge's start came from a search of many sites, shapes and spins in r²SCAN and HSE06, on an earlier build. HSE06 relaxed those starts. To find two states that a downhill path joins, one charge's structure is then given the other charge and relaxed. Each method relaxed both states at those spins, and followed each along the line through the minima, with closed shells kept unpolarised. Lower electronic states were searched for at both minima's structures, and not at the other points. The points take a looser SCF tolerance than the default, which moved a test's energy by under 0.2 meV. Where the carrier leaves its orbital on the defect, the difference of the two curves is extended as a straight line. Levels have Kumagai and Oba's correction (Phys. Rev. B 89, 195205), and count from that method's own band edges. The ions beyond the cell are added, as a second vibration that a point charge displaces, to the relaxation energies, Huang–Rhys factors, light, barriers and cross-sections. Cross-sections follow Alkauskas, Yan and Van de Walle (Phys. Rev. B 90, 075202), on each method's anharmonic curves. All take HSE06's electron–phonon coupling with the bands within 26 meV of the edge, uncorrected for the cell's charge, and a point charge's Sommerfeld factor at HSE06's harmonic mean mass. That analysis is by our own code. There is no spin–orbit coupling, dispersion term, vibrational entropy or narrowing of the gap by vibrations.", "lab_check": {"result": "This kind missed most of the marks that were set before it was compared with measurements. Only its levels passed. The figures are HSE06's, mostly for Si, Ge and GaN, and no gate oxide or silicon nitride was checked.", "levels": "Passed in HSE06 and DD-r²SCAN, and missed in the other two. 55 of 57 were found, and missed by 0.13 eV on average (10% of the gap), and by up to 0.67. DD-r²SCAN's missed by 0.13, HISS's by 0.18 and r²SCAN's by 0.28. Differences within a host missed by 0.14 eV, which is 90% of their mean size, though those over 0.2 eV had the right sign in 93% of pairs. The only three in oxides (Ga₂O₃ and ZnO) were all about 0.4 eV too shallow (34 to 71% of their depth). HSE06's gaps of GaN and AlN are 8% too narrow, and the other hybrids' 5 to 16% too wide. Oxides' gaps may be further off.", "relaxation_energies": "Missed. 20 were too large by 0.17 eV on average (53% of the measured mean), as an offset and not a factor, and the other hybrids' were larger still. In GaN about 0.07 eV of that comes from how the measured ones are defined. Changes within a host were good to 28%, and those over 0.1 eV had the right sign in 96% of pairs. Ten phonon energies were 37% too low, largely as they leave out the ions beyond the cell.", "light": "Missed. All 16 energies were too low, by 0.45 eV on average (17%; DD-r²SCAN's missed by 12% and HISS's by 11%) and by up to 1.3 in ZnO, though changes over 0.2 eV within a host all had the right sign. Ten widths in GaN were within 11% on average, but their order was unreliable.", "cross_sections": "Missed badly. 30 of 44 got a value. The 16 that release under three times their relaxation energy were off by a median factor of 10, and by up to 10⁵. The other 14 were off by a median factor of about 6,000, and by up to 10¹⁰ or more, nearly all too low, as were all 7 at attractive centres.", "barriers": "Missed. The cross-sections' own had a value for only 11, which missed by 0.02 eV on average, or as much as their size. Of the 16 classical barriers on the curves, 8 were under 0.1 eV, and the rest were 0.12 to 2.3 eV. So a high barrier or a small cross-section here doesn't show that the real capture is slow."}, "known_error": "A random sample, of 69 levels of 25 defects, was repeated in HSE06 in a cell about twice as large, at one k-point. In gaps over 2 eV the levels moved by 0.3% of the gap on average, the relaxation energies by 1.5% of their mean and the barriers by 5% of theirs. In narrower gaps those were 1.3%, 7% and 27%, the last mostly in a few cases. Cross-sections typically moved under twofold, but at worst by over 10⁵ (in Ge). By the later, fuller set of those repeats, about one in nine distances between the minima, and one in seven Huang–Rhys factors, moved by 10% or more. Searching 26 crossings in all coordinates changed their barriers by about 20% of their mean, and lowered 5 by over 0.1 eV. In a small cell, VASP's HSE06 repeated 172 sums of the two relaxation energies to 0.3% of their mean in the wider gaps, and to 0.5% in the narrower. In one more it ended in another electronic state, and was 55% higher. A barrier that rests on an extended curve is rough. Searching 61 defects again, with three times the random moves, found a lower state at 7 of their 183 stable charges (4%).", "definitions": "Q is the mass-weighted distance along the straight line from the higher charge's minimum (x = 0) to the lower's (x = 1). A charge's relaxation energy is its energy at the other's structure above its own minimum. Its phonon energy is from the cell's curvature along Q about that minimum, and its Huang–Rhys factor counts the phonons in its relaxation. A barrier on the curves is the least classical energy at which the two states meet, with the carrier at its band's edge. Tunnelling or a crossing off the line can make a real activation energy far lower, and a repulsive centre's field adds to it. Marcus's is (released − λ)²/4λ, for the mean relaxation energy λ, where the two are within twofold. A capture is inverted if it releases more than the final charge's relaxation energy. Light's energies are vertical ones, between the level and that band's edge. They're given where they lie in the gap and both charges keep the carrier on the defect, and don't show that it glows. A width is at half height, for a Gaussian. It takes one vibration along the line for all those in the cell, and so is narrower than they would give wherever soft and stiff ones both take part. A cross-section is for direct capture by many phonons alone, into one final structure, and is the coefficient over √(3kT/m), with the density-of-states mass. It leaves out capture through excited or hydrogen-like states, other vibrations, Auger capture and light, so a real one can be far larger. The carrier is taken to be in its band, though many oxides trap holes by themselves. A host's atom between the sites, with an empty site beside it, has sometimes just swung aside by about 1 Å, with its bonds whole. A small v is a vacancy.", "notes_with_values_in_HSE06_unless_they_name_another_method": ["In this host HSE06 traps a hole with no defect, about 0.35 eV from its band's edge. So a defect binds one only by as much as its level is deeper than that.", "Some of these results are doubtful; see the notes after them."], "band_gap_eV": {"HSE06": 5.62, "DD-r²SCAN": 6.33, "HISS": 6.49, "r²SCAN": 4.47}, "level_above_valence_band_eV": {"HSE06": 1.45, "DD-r²SCAN": 1.8, "HISS": 1.95, "r²SCAN": 0.69}, "distance_between_the_minima_u½Å": {"HSE06": 2.96, "DD-r²SCAN": 2.95, "HISS": 2.93, "r²SCAN": 2.88}, "longest_move_of_an_atom_Å": {"HSE06": 0.23, "DD-r²SCAN": 0.23, "HISS": 0.22, "r²SCAN": 0.24}, "part_of_each_relaxation_energy_from_ions_beyond_the_cell_eV": 0.29, "states": [{"charge": 3, "net_spin_μB": 1, "structure_in_HSE06": "One N lies between the sites, with 2 O at 1.32 to 1.34 Å, 2 Hf at 2.25 to 2.71 Å and 1 Y at 2.35 Å. One Y lies on a 7-fold site of Zr, with 7 O at 2.09 to 2.77 Å and 1 N at 2.35 Å. A 3-fold site of O is empty, 1.61 Å from the N and 2.19 Å from the Y. Those two atoms are 2.35 Å apart.", "relaxation_is_a_rough_one_from_an_extended_curve_in": "r²SCAN", "relaxation_energy_eV": {"HSE06": 1.42, "DD-r²SCAN": 1.47, "HISS": 1.54, "r²SCAN": 1.23}, "phonon_energy_meV": {"HSE06": 34, "DD-r²SCAN": 35, "HISS": 36, "r²SCAN": 33}, "Huang_Rhys_factor": {"HSE06": 37.0, "DD-r²SCAN": 37.0, "HISS": 38.0, "r²SCAN": 32.0}}, {"charge": 2, "net_spin_μB": 0, "structure_in_HSE06": "One N lies between the sites, with 2 O at 1.43 to 1.44 Å, 2 Hf at 2.15 to 2.68 Å and 1 Y at 2.25 Å. One Y lies on a 7-fold site of Zr, with 7 O at 2.13 to 2.89 Å and 1 N at 2.25 Å. A 3-fold site of O is empty, 1.55 Å from the N and 2.18 Å from the Y. Those two atoms are 2.25 Å apart.", "relaxation_energy_eV": {"HSE06": 1.49, "DD-r²SCAN": 1.53, "HISS": 1.58, "r²SCAN": 1.4}, "phonon_energy_meV": {"HSE06": 34, "DD-r²SCAN": 34, "HISS": 35, "r²SCAN": 33}, "Huang_Rhys_factor": {"HSE06": 39.0, "DD-r²SCAN": 40.0, "HISS": 40.0, "r²SCAN": 37.0}}], "electron_capture": {"reaction": "N_O–Y_Zr(+3) + e⁻ → N_O–Y_Zr(+2)", "centre": "attractive", "energy_released_eV": {"HSE06": 4.17, "DD-r²SCAN": 4.54, "HISS": 4.54, "r²SCAN": 3.78}, "Marcus's_barrier_eV": {"HSE06": 1.27, "DD-r²SCAN": 1.54, "HISS": 1.43, "r²SCAN": 1.16}, "emitted_light_eV": {"HSE06": 2.68, "DD-r²SCAN": 3.0, "HISS": 2.97, "r²SCAN": 2.38}, "its_width_at_0_K_eV": {"HSE06": 0.59, "DD-r²SCAN": 0.61, "HISS": 0.62, "r²SCAN": 0.58}, "absorbed_light_that_frees_the_carrier_eV": {"HSE06": 5.59, "DD-r²SCAN": 6.0, "HISS": 6.08}, "doubts_on_the_cross_section": "An attractive centre often captures much faster through its hydrogen-like states.", "direct_multiphonon_cross_section_at_300_K_cm²": {"HSE06": "under 1e-24", "DD-r²SCAN": "under 1e-24", "HISS": "under 1e-24", "r²SCAN": "under 1e-24"}, "in_HSE06": {"coupling_eV_per_u½Å": 0.0077, "coupling_taken_at": "N_O–Y_Zr(+2)", "Sommerfeld_factor_at_300_K": 28.0}}, "hole_capture": {"reaction": "N_O–Y_Zr(+2) + h⁺ → N_O–Y_Zr(+3)", "centre": "repulsive", "energy_released_eV": {"HSE06": 1.45, "DD-r²SCAN": 1.8, "HISS": 1.95, "r²SCAN": 0.69}, "barrier_rests_on_an_extended_curve_in": "DD-r²SCAN and r²SCAN", "barrier_on_the_curves_eV": {"HSE06": 0.0, "DD-r²SCAN": 0.02, "HISS": 0.03, "r²SCAN": 0.07}, "Marcus's_barrier_eV": {"HSE06": 0.0, "DD-r²SCAN": 0.01, "HISS": 0.03, "r²SCAN": 0.07}, "emitted_light_eV": {"DD-r²SCAN": 0.33, "HISS": 0.42}, "absorbed_light_that_frees_the_carrier_eV": {"HSE06": 2.94, "DD-r²SCAN": 3.33, "HISS": 3.53, "r²SCAN": 2.08}, "direct_multiphonon_cross_section_at_300_K_cm²": {"HSE06": 7.8e-18, "DD-r²SCAN": 4.7e-18, "HISS": 3.5e-18, "r²SCAN": 6e-19}, "its_range_among_the_hybrids_in_decades": 0.3, "in_HSE06": {"coupling_eV_per_u½Å": 0.025, "coupling_taken_at": "N_O–Y_Zr(+3)", "Sommerfeld_factor_at_300_K": 0.00048, "coefficient_at_300_K_cm³_per_s": 5.8e-11, "cross_section_cm²": {"150 K": 8.8e-19, "450 K": 1.9e-17}, "its_activation_energy_near_300_K_eV": 0.07}}, "agreement_between_methods": {"the_level_lies": {"in the gap's lower half": "HSE06, DD-r²SCAN, HISS and r²SCAN"}, "the_lower_barrier_on_the_curves_is": {"the hole's": "HSE06, DD-r²SCAN, HISS and r²SCAN"}, "the_electron's_capture_is": {"inverted": "HSE06, DD-r²SCAN, HISS and r²SCAN"}, "the_hole's_capture_is": {"inverted": "HSE06, DD-r²SCAN and HISS", "not inverted": "r²SCAN"}, "range_of_λ_among_the_hybrids_as_percent_of_its_mean": 7}, "atoms_in_HSE06": {"orbital_that_takes_the_carrier": "By Löwdin's projections at x = 0.5 and one k-point, which can make like atoms differ, it has 47% on N1 (mostly p), 17% on O1 (mostly p), 12% on O2 (mostly p) and 6% on Hf1 (mostly d), and 2% on the half of the atoms that is furthest from the defect.", "bonds_and_near_distances_that_change_most_Å_from_+3_to_+2": ["Zr2–O1 2.694 → 2.471", "O1–Hf1 2.241 → 2.122", "O9–Y1 2.772 → 2.888", "O1–N1 1.319 → 1.430", "O2–N1 1.336 → 1.444", "N1–Y1 2.349 → 2.250"], "columns": "atom | place at x = 0, in Å from the defect's middle | move to x = 1, in Å | moments at x = 0 and 1, in μB | Bader charges likewise", "nearest_atoms": ["N1 | -0.62 -0.33 -0.88 | 0.18 0.11 -0.08 | 0.47 0.00 | 0.09 -0.28", "Y1 | -0.06 1.08 0.91 | -0.04 0.00 -0.07 | 0.04 0.00 | 2.24 2.24", "O1 | -0.79 -0.10 -2.17 | 0.03 -0.03 -0.19 | 0.21 0.00 | -0.79 -0.92", "O2 | -1.79 -0.20 -0.24 | 0.07 -0.04 -0.05 | 0.14 0.00 | -0.85 -0.96", "O3 | 1.32 2.11 2.09 | -0.01 -0.02 -0.01 | 0.00 0.00 | -1.38 -1.39", "O4 | -1.44 2.36 2.04 | -0.01 0.01 0.00 | 0.00 0.00 | -1.38 -1.39", "O5 | -0.84 -0.12 2.59 | 0.02 0.01 0.00 | 0.00 0.00 | -1.38 -1.39", "Hf1 | 0.25 -2.08 -2.00 | -0.10 0.07 0.00 | 0.04 0.00 | 2.71 2.71", "O6 | 1.46 1.98 -0.58 | 0.03 0.05 -0.01 | 0.00 0.00 | -1.40 -1.39", "O7 | -1.33 2.33 -0.62 | -0.01 0.06 0.01 | 0.00 0.00 | -1.40 -1.40", "O8 | 1.45 -2.91 -0.56 | -0.02 0.02 0.00 | 0.00 0.00 | -1.39 -1.40", "Zr1 | 2.65 -1.80 0.79 | -0.02 -0.01 -0.01 | 0.00 0.00 | 2.72 2.71", "O9 | 1.73 -0.57 2.24 | 0.03 -0.03 0.04 | 0.00 0.00 | -1.41 -1.41", "O10 | -1.17 -2.79 -0.58 | -0.01 -0.02 -0.01 | 0.02 0.00 | -1.38 -1.38", "Zr2 | -0.10 1.04 -4.51 | -0.01 -0.03 0.06 | 0.00 0.00 | 2.73 2.74"]}, "curves_in_HSE06": {"columns": "x | Q in u½Å | the cell's energy in eV above its own minimum, of N_O–Y_Zr(+3) | of N_O–Y_Zr(+2). Brackets mark a point that the curve leaves out, as one charge's electrons are changing their state there or before it, and a dash one that wasn't obtained.", "points": ["-1.50 | -4.42 | 2.577 | (6.512)", "-1.08 | -3.20 | 1.389 | 4.859", "-0.70 | -2.08 | 0.597 | 3.385", "-0.34 | -1.01 | 0.142 | 2.146", "0.00 | 0.00 | 0.000 | 1.201", "0.25 | 0.74 | 0.075 | 0.677", "0.50 | 1.48 | 0.296 | 0.300", "0.75 | 2.22 | 0.653 | 0.075", "1.00 | 2.96 | 1.129 | 0.000", "1.34 | 3.97 | (1.880) | 0.136", "1.72 | 5.08 | (2.388) | 0.592", "2.11 | 6.25 | – | 1.388", "2.54 | 7.51 | – | 2.584"]}, "host_crystal": {"primitive_cell_Å": ["0.0000 5.0511 0.0000", "-0.0077 0.0000 5.0781", "5.2654 0.0000 -0.0080"], "supercell_matrix": [[-2, 1, -1], [1, -2, -1], [-1, -2, 1]], "nearest_image_Å": 12.5, "means_over_directions_in_r²SCAN": {"optical_permittivity": 4.88, "static_permittivity": 23.6, "mean_longitudinal_optical_phonon_meV": 83}, "masses_of_one_band_and_valley_in_HSE06": {"electron": {"density_of_states": 1.8, "harmonic_mean": 1.8}, "hole": {"density_of_states": 2.5, "harmonic_mean": 1.7}}}, "notes_on_the_results": {"notes_with_values_in_HSE06_unless_they_name_another_method": ["In N_O–Y_Zr(+3), N has left its site.", "This N_O–Y_Zr(+2) lies 0.04 eV above the lowest that was found at that charge, which lies on site 2 of O's 4 kinds (2 Hf and 1 Zr at a mean 2.11 Å in the crystal). The level between the two charges' lowest states, which needs a change of site, is at 1.41 eV from the valence band's edge.", "In N_O–Y_Zr(+2), N has left its site."]}, "run_times": ["HSE06 relaxation and search for lower electronic states in our DFT code, 3 runs (144 atoms): 35 to 41 s each on one H100.", "HSE06 in our DFT code: both charges' relaxations, the points of both curves, and the searches for lower electronic states (144 atoms): 238 s on one H100.", "HSE06 relaxation of the perfect supercell, and band edges in the primitive cell, in our DFT code (144 atoms): 24 s on one H200.", "HSE06 electron–phonon couplings with the band edges in our DFT code (144 atoms): 138 s on one H100.", "DD-r²SCAN in our DFT code: both charges' relaxations, the points of both curves, and the searches for lower electronic states (144 atoms): 241 s on one H100.", "DD-r²SCAN relaxation of the perfect supercell, and band edges in the primitive cell, in our DFT code (144 atoms): 24 s on one H200.", "HISS in our DFT code: both charges' relaxations, the points of both curves, and the searches for lower electronic states (144 atoms): 269 s on one H100.", "HISS relaxation of the perfect supercell, and band edges in the primitive cell, in our DFT code (144 atoms): 34 s on one H200.", "r²SCAN in our DFT code: both charges' relaxations, the points of both curves, and the searches for lower electronic states (144 atoms): 1,223 s on 32 vCPUs (AMD EPYC 9755).", "r²SCAN relaxation of the perfect supercell, and band edges in the primitive cell, in our DFT code (144 atoms): 17 s on 32 vCPUs (AMD EPYC)."]}